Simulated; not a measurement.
{"material": "amorphous Ta₄₈Hf₄₀Si₁₂ oxide", "family": "amorphous high-κ oxides", "design": {"base": "Ta", "second": "Hf", "second_percent": 40, "third": "Si", "third_percent": 12, "fourth": null, "fourth_percent": 0, "nitrogen": 0}, "nominal_atomic_percent": {"Hf": 12.35, "O": 69.14, "Si": 3.7, "Ta": 14.81}, "method": "The learned potential PET-MAD-S 1.6 cooled 6 melts of about 99 atoms (starting temperature 4300 to 4500 K) at 94 to 99 K/ps, with its pressure corrected to DFT's, to 45% of their starting temperature, and then to 300 K in a few ps. r²SCAN+rVV10 then relaxed each glass's atoms and volume at 0 K. Springs kept the hot anions from pairing. So fast a quench leaves more disorder than a real glass has, and the composition may really crystallise or unmix. VASP then calculated the cells in r²SCAN+rVV10 at one k-point, without spin. A learned potential proposes how the ions follow a strain or a field, and directions in which it slides are pinned. That can leave one cell's modulus a fifth too high. The moduli are Voigt's averages, an upper bound. Neighbours are counted within 1.32 times the cation's usual distance to its three nearest anions, and their means are over the cations. The mean bond length averages each kind of bond's median. The formation energy is from the elements' crystals and molecules, with no correction. The electrons' responses are plain r²SCAN's. The spectrum is of independent electrons on a finer mesh, with the empty bands raised by HSE06's shift. Tauc's line is fitted where α is 30,000 to 200,000 per cm, and no gap is given where it ends well below the cells' lowest transitions. The index is at 633 nm, from ε∞ in a finite field, with that spectrum's dispersion.", "check_against_measurements": {"summary": "Against measurements on dense films and bulk glasses of oxides and oxynitrides, this method's mean error, and its root-mean-square error in a change, were: density 1% low and 5% (45 cases); Young's modulus 18% low and 21% (29 cases); index 1% high and 3% (34 cases); dielectric constant κ 3% low and 37% (76 cases); Tauc gap 13% low and 23% (31 cases, and 1 with no value). Over amorphous materials of all sorts, they were 1% high and 2% for 50 bond lengths, and 1% high and 13% for 53 coordination numbers. No formation energy or thermal conductivity was compared.", "properties": {"density": {"bar": "met", "least_change_taken_as_resolved": "12%"}, "Young's modulus": {"bar": "missed, with an error in a change of 21% (23% among films), against a bar of 11% and 64% for predicting no change", "least_change_taken_as_resolved": "26%"}, "refractive index": {"bar": "missed, with an error in a change of 4.1% among films, against a bar of 3.5% and 19% for predicting no change", "least_change_taken_as_resolved": "7%"}, "dielectric constant κ": {"bar": "missed, with an error in a change of 37% (45% among films), against a bar of 15% and 90% for predicting no change", "least_change_taken_as_resolved": "57%"}, "Tauc gap": {"bar": "missed, with an error in a change of 23%, against a bar of 9% and 39% for predicting no change", "least_change_taken_as_resolved": "26%"}, "mean bond length": {"bar": "missed, with an error in a change of 2.7% among films, against a bar of 2% and 22% for predicting no change", "least_change_taken_as_resolved": "4%"}, "mean coordination number": {"bar": "missed, with an error in a change of 13% (15% among films), against a bar of 10% and 69% for predicting no change", "least_change_taken_as_resolved": "17%"}}}, "density_g_per_cm3": {"mean": 7.478, "standard_error": 0.102, "cells": 6}, "youngs_modulus_gpa": {"mean": 100.713, "standard_error": 4.593, "cells": 6}, "refractive_index": {"mean": 2.014, "standard_error": 0.014, "cells": 4}, "static_dielectric_constant": {"mean": 15.041, "standard_error": 0.435, "cells": 4}, "tauc_gap_ev": {"mean": 4.885, "standard_error": 0.073, "cells": 4}, "mean_coordination": {"mean": 5.732, "standard_error": 0.068, "cells": 6}, "mean_bond_length_angstrom": {"mean": 1.995, "standard_error": 0.003, "cells": 6}, "formation_energy_ev_per_atom": {"mean": -3.263, "standard_error": 0.005, "cells": 6}, "neighbours": {"Hf": {"O": {"number": 6.247, "median_distance_angstrom": 2.094}}, "O": {"Hf": {"number": 1.112, "median_distance_angstrom": 2.094}, "Si": {"number": 0.215, "median_distance_angstrom": 1.628}, "Ta": {"number": 1.232, "median_distance_angstrom": 1.97}}, "Si": {"O": {"number": 4.0, "median_distance_angstrom": 1.628}}, "Ta": {"O": {"number": 5.739, "median_distance_angstrom": 1.97}}}, "spectrum": {"note": "Near and below the gap it includes the defect states that so fast a quench leaves.", "photon_energy_ev": [3.9, 4.4, 4.9, 5.4, 5.9, 6.4, 6.9, 7.4, 7.9], "epsilon_2": [0.0, 0.0, 0.05, 0.451, 1.591, 2.887, 4.006, 4.485, 4.505]}, "notes_on_the_results": {"remarks": ["HSE06's highest filled and lowest empty levels at Γ, which may be a defect's, lie 4.66, 4.60, 4.82, 4.76 eV apart in the cells. It puts the six levels on each side of the gap 1.09 eV further apart, on average, than r²SCAN does.", "Tauc's line is fitted to the cells' mean r²SCAN spectrum of independent electrons, raised by that much, where α is 30,000 to 200,000 cm⁻¹. α first reaches 10,000 cm⁻¹ at 5.05 eV and 100,000 cm⁻¹ at 5.65 eV.", "The cells' own indices are 1.994, 2.050, 1.993, 2.017, and those cells' mean density is 7.605 g/cm³."]}, "run_times": ["melt and quench on the learned potential PET-MAD-S 1.6, 6 runs (97 to 104 atoms): 7,212 to 8,776 s each on 4 vCPUs (AMD EPYC).", "r²SCAN+rVV10 relaxation in VASP, 6 runs (97 to 104 atoms): 458 to 3,772 s each on 16 vCPUs (AMD EPYC, Intel Xeon).", "r²SCAN response to a field in VASP, 4 runs (97 to 104 atoms): 937 to 4,345 s each on 16 vCPUs (AMD EPYC, Intel Xeon).", "r²SCAN response to a field in VASP (again, by damped steps, as the Born charges had missed their sum rule), 2 runs (97 to 104 atoms): 2,026 to 3,467 s each on 16 vCPUs (AMD EPYC).", "r²SCAN+rVV10 force constants in VASP, 4 runs (97 to 104 atoms): 519 to 882 s each on 16 vCPUs (AMD EPYC, Intel Xeon).", "r²SCAN+rVV10 elastic constants in VASP, 6 runs (97 to 104 atoms): 806 to 1,398 s each on 16 vCPUs (AMD EPYC, Intel Xeon).", "HSE06 levels in VASP, 4 runs (97 to 104 atoms): 212 to 348 s each on 16 vCPUs (AMD EPYC, Intel Xeon).", "r²SCAN optical spectrum in VASP, 4 runs (97 to 104 atoms): 492 to 811 s each on 16 vCPUs (AMD EPYC, Intel Xeon)."]}